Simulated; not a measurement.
{"formula": "TlHoTe2", "space_group": "R-3m", "property": "phonon spectrum", "method": {"name": "harmonic phonons by finite displacements in r²SCAN+rVV10", "program": "Our DFT code for the forces and phonopy 4.13 for the interpolation, with our own scripts for the force constants and sums", "known_error": "In our tests of r²SCAN on insulators without moments, the highest optical frequency at Γ, without any longitudinal shift, was typically 1.3% from the measured one (91 crystals) and the entropy at 298 K 1.2% (62), with nine in ten within about 6 and 4%, but one soft polar mode was 30% too low."}, "notes": ["The force constants are from frozen waves at 4 distinct wavevectors, on a superlattice that is at least 8 Å across.", "The LO–TO splitting is from Born charges and ε∞ found by perturbation theory in our DFT code with r²SCAN.", "The optical frequencies at Γ are without the shift of the longitudinal modes.", "On a superlattice under 10 Å across the displacements may be off by 5% or more, since it has few of the long waves on which they rest.", "The sums over the modes are given whether or not the crystal survives to each temperature, and leave out anharmonicity and thermal expansion.", "The sums also lack the part of the 4f electrons that are held in the core.", "An instability between the calculated wavevectors could be missed, as could a weak one to a uniform strain.", "The Debye temperature is that of a Debye spectrum with the same mean frequency, and can lie far from the usual one, which rests on the sound waves.", "The dispersion's lines are in the reciprocal axes of the conventional cell, and run from Γ up to the wave that doubles the primitive cell. A point with * is interpolated, which is least sure for the lowest branches, and can make a real mode imaginary. At ζ = 0 the longitudinal modes have their shift for that direction. On a superlattice under 10 Å across, a low mode with * can be off by half or more, as one was in our test of HfVGe.", "Wavevectors q are in the reciprocal axes of the conventional cell.", "The vibrations are calculated without spin–orbit coupling, which can shift them with such heavy atoms.", "Our tests of these vibrations against measurement had no crystal with a partly filled 4f shell in the core.", "The remaining notes are on the crystal's structure and ground state.", "Ho is calculated as trivalent, with its 4f electrons held in the core, so their moment and levels are left out. Its PAW file is pslibrary's, regenerated with an added f projector that was set by agreement with VASP.", "Without spin–orbit coupling, a narrow gap in r²SCAN+rVV10 of a compound of Sb, Te, Hg or Tl can be too wide as well as too narrow.", "With spin–orbit coupling a gap in r²SCAN+rVV10 is usually too narrow, so it needn't be nearer the real one than the gap without.", "The ground state's values with spin–orbit coupling are our DFT code's without it, plus the changes that VASP finds in r²SCAN, since our DFT code can't add it with our PAW files that hold 4f electrons in the core."], "caution": "The crystal's structure or ground state is in some doubt; see the notes after the results.", "structure": {"cell": {"a": 4.384, "c": 24.277}, "sites": [["Tl", "3a", 0, 0, 0], ["Ho", "3b", 0, 0, 0.5], ["Te", "6c", 0, 0, 0.238]], "relaxed_in": "r²SCAN+rVV10", "starting_structure": "a calculated one from the Materials Project"}, "values": {"has_imaginary_modes": false, "highest_frequency_cm-1": 161, "optical_frequencies_at_gamma_cm-1": [44, 44, 63, 98, 98, 107, 107, 121, 143], "highest_longitudinal_frequency_at_gamma_cm-1": 161, "frequencies_at_zone_boundary_cm-1": {"q = (0, 1/2, 1)": [32, 32, 40, 60, 60, 88, 97, 103, 107, 117, 120, 130], "q = (0, 0, 3/2)": [34, 34, 34, 34, 49, 62, 95, 95, 108, 108, 126, 160], "q = (1/2, 0, 1/2)": [37, 40, 49, 58, 58, 83, 92, 94, 109, 119, 120, 140]}, "dispersion_cm-1": {"(ζ, 0, 0)": {"ζ = 0": [0, 0, 0, 44, 46, 63, 98, 98, 107, 121, 143, 150], "ζ = 3/8*": [36, 40, 43, 57, 57, 81, 93, 100, 110, 116, 119, 141], "ζ = 3/4*": [28, 33, 43, 51, 59, 72, 92, 108, 109, 117, 129, 135], "ζ = 9/8*": [29, 34, 40, 43, 47, 63, 93, 99, 110, 116, 127, 152], "ζ = 3/2": [32, 32, 40, 60, 60, 88, 97, 103, 107, 117, 120, 130]}, "(ζ, ζ, 0)": {"ζ = 0": [0, 0, 0, 44, 46, 63, 98, 98, 107, 121, 143, 150], "ζ = 1/6*": [32, 39, 41, 55, 60, 70, 94, 95, 114, 115, 129, 140], "ζ = 1/4*": [37, 39, 40, 55, 71, 80, 94, 94, 115, 118, 125, 129], "ζ = 1/3*": [38, 41, 41, 53, 81, 81, 96, 97, 106, 118, 124, 125], "ζ = 1/2": [32, 32, 40, 60, 60, 88, 97, 103, 107, 117, 120, 130]}, "(0, 0, ζ)": {"ζ = 0": [0, 0, 0, 44, 44, 86, 98, 98, 107, 107, 121, 161], "ζ = 3/8*": [10, 10, 14, 43, 43, 83, 97, 97, 107, 107, 122, 161], "ζ = 3/4*": [19, 19, 28, 42, 42, 77, 96, 96, 108, 108, 124, 161], "ζ = 9/8*": [28, 28, 39, 39, 41, 69, 96, 96, 108, 108, 125, 160], "ζ = 3/2": [34, 34, 34, 34, 49, 62, 95, 95, 108, 108, 126, 160]}}, "density_of_states": {"bin_width_cm-1": 10, "percent_of_modes": [0, 0, 2, 14, 11, 9, 6, 3, 4, 15, 5, 17, 6, 5, 2, 0, 0]}, "mean_frequency_cm-1": 82, "mean_frequency_by_element_cm-1": {"Tl": 44, "Ho": 92, "Te": 96}, "debye_temperature_of_the_mean_frequency_K": 157, "widest_gap_cm-1": 0, "zero_point_energy_meV_per_atom": 15.3, "vibrational_free_energy_meV_per_atom": {"50 K": 13, "100 K": 3, "200 K": -32, "298 K": -79, "600 K": -269, "1000 K": -580}, "vibrational_entropy_J_per_K_mol_atoms": {"50 K": 11.7, "100 K": 25.1, "200 K": 41.2, "298 K": 50.9, "600 K": 68.2, "1000 K": 81.0}, "isochoric_heat_capacity_J_per_K_mol_atoms": {"50 K": 15.9, "100 K": 21.9, "200 K": 24.1, "298 K": 24.6, "600 K": 24.8, "1000 K": 24.9}, "isochoric_specific_heat_at_298_K_J_per_g_K": 0.157, "mean_on_site_force_constant_N_per_m": {"Tl": 25, "Ho": 95, "Te": 75}, "rms_displacement_along_one_axis_at_298_K_Å": {"Tl": 0.15, "Ho": 0.1, "Te": 0.101}, "rms_displacement_along_one_axis_at_0_K_Å": {"Tl": 0.045, "Ho": 0.037, "Te": 0.04}, "rms_displacement_by_axis_at_298_K_Å": {"Tl": {"c": 0.145, "perpendicular to c": 0.153}, "Ho": {"c": 0.111, "perpendicular to c": 0.094}, "Te": {"c": 0.105, "perpendicular to c": 0.099}}}, "ground_state": {"method": "r²SCAN+rVV10", "program": "our DFT code", "energy_above_hull_meV_per_atom": 0, "magnetic_order_without_4f_moments": "none"}, "notes_on_the_results": {"notes": ["The zone's boundary is listed only where a wave doubles the cell. The softest mode there has 80% of its kinetic energy on Tl and 12% on Te, and moves the atoms mostly perpendicular to c. Tl moves furthest.", "The spectrum has no gap wider than 6 cm⁻¹.", "The remaining notes are on the crystal's structure and ground state.", "The ground state's band edges weren't searched for again with spin–orbit coupling, so its gap with that may be too wide."]}, "run_times": {"this_property": ["Our DFT code, r²SCAN+rVV10 single point, 7 runs (4 atoms, 400 k-points): 12 to 31 s each on 4 vCPUs (AMD EPYC), summing to 3.1 min.", "Our DFT code, r²SCAN+rVV10 single point, 12 runs (8 atoms, 200 k-points): 12 to 27 s each on 16 vCPUs (AMD EPYC), summing to 4.0 min.", "Our DFT code, r²SCAN DFPT permittivity and Born charges with their ground state (4 atoms, 108 k-points, 864-point k-mesh for the field's response in a reduced basis, 1,176-point k-mesh for the sum of the electric susceptibility): 3.8 min on 4 vCPUs (AMD EPYC).", "phonopy, phonon spectrum and thermal properties from given force constants (4 atoms): 2 s on 4 vCPUs (AMD EPYC).", "phonopy, phonon density of states from given force constants (4 atoms): 2 s on 4 vCPUs (AMD EPYC).", "phonopy, phonon dispersion from given force constants (4 atoms): 2 s on 4 vCPUs (AMD EPYC).", "Together these used 91 vCPU-minutes."]}}